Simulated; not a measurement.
{"formula": "BaFe2S4", "space_group": "I4/m", "property": "orbital make-up of the electronic states", "method": {"name": "r²SCAN, with Löwdin's projections of the states", "program": "our DFT code", "known_error": "In our tests on 61 crystals, our DFT code and VASP agreed within 0.05 eV on a centre and 1 point on a share nine times in ten, but another choice of orbitals often changes a share by 10 to 60% of itself, and typically moves a centre by 0.1 eV, or by 0.3 for an early metal's d and 0.7 for a metal's p."}, "notes": ["Our DFT code projects the states on free atoms' orbitals, made orthogonal by Löwdin's method, and our own script averages over energy, so counts and shares are approximate.", "A shell's centre is the mean energy of the middle 80% of its filled states, over all its element's atoms, and its marks are the means around their 10% and 90% points. Its count includes its share of the bonds, so a formally empty shell has one too.", "Energies are from the valence-band top, and states are counted down to −12 eV, or −17 for Ba 5p and S 3p. A shell may have gaps between its marks, so its centre is a mean and needn't be a level. Weight in a distant band can pull a mark far out, and the centre too.", "The shares of the highest filled and the lowest empty state are means over any states that are degenerate with them. Those within 0.3 eV can differ, since a flatter band nearby can outweigh that state.", "The rest of the states lies in shells that aren't named, such as most elements' outer s, or in no orbital, as between the atoms. Most metals' empty p shells aren't projected on, so their neighbours' counts and shares take in part of that weight.", "The empty d shell of Ba is projected on for the shares, and not for the counts.", "The d shell of Ba is wide enough to take in part of the neighbours' states, so its weight in the filled states can be too high.", "These states are calculated without spin–orbit coupling, which would split Ba 5p.", "The remaining notes are on the crystal's structure and ground state.", "A real form can lie above another if it is made at high pressure or temperature. DFT can also misrank two forms, as r²SCAN puts rutile above anatase, and hcp Co above bcc.", "r²SCAN can choose the wrong magnetic order, or give one to a crystal that really has none."], "caution": "The crystal's structure or ground state is in some doubt; see the notes after the results.", "values": {"filled_shells": {"Ba 5p": {"electrons_per_atom": 6.0, "centre_eV": -12.93, "lower_mark_eV": -13.5, "upper_mark_eV": -12.2}, "Fe 3d": {"electrons_per_atom": 6.3, "centre_eV": -3.51, "lower_mark_eV": -4.9, "upper_mark_eV": -1.0}, "S 3p": {"electrons_per_atom": 4.9, "centre_eV": -2.68, "lower_mark_eV": -4.7, "upper_mark_eV": -0.7}}, "shares_within_0.3_eV_of_the_valence_band_top_percent": {"S 3p": 77, "Fe 3d": 18, "Ba 5d": 2, "the rest": 2}, "shares_within_0.3_eV_of_the_conduction_band_bottom_percent": {"Fe 3d": 77, "S 3p": 15, "Ba 5d": 3, "the rest": 4}, "shares_of_the_highest_filled_state_percent": {"S 3p": 79, "Fe 3d": 17, "Ba 5d": 3, "the rest": 2}, "shares_of_the_lowest_empty_state_percent": {"Fe 3d": 86, "S 3p": 8, "Ba 5d": 3, "the rest": 3}}, "structure": {"cell": {"a": 7.752, "c": 5.351}, "sites": [["Ba", "2a", 0, 0, 0], ["Fe", "4d", 0, 0.5, 0.25], ["S", "8h", 0.1945, 0.3801, 0]], "relaxed_in": "r²SCAN", "starting_structure": "a calculated one from the Materials Project"}, "ground_state": {"method": "r²SCAN", "program": "our DFT code", "energy_above_hull_meV_per_atom": 9, "magnetic_order": "antiferromagnetic"}, "notes_on_the_results": {"notes": ["The highest energy at which Ba 5p holds most of the states is −12.90 eV, with no empty range between that and the next filled states.", "The remaining notes are on the crystal's structure and ground state.", "The crystal lies 9 meV per atom above another structure of this formula, one from the Materials Project in space group I422.", "Without a U, the gap in r²SCAN of a compound with moments on an open d shell can be several times too narrow."]}, "run_times": {"this_property": ["Our DFT code, r²SCAN single point with density of states, 2 runs (7 atoms, 6×6×6 k-mesh, 13×13×13 k-mesh for the density of states, spin-polarised): 38 s each on 16 vCPUs (AMD EPYC).", "Of these, the runs added for the analysis of the shells (methods run: r²SCAN) used 10 vCPU-minutes.", "Of these, the runs added for the analysis of the band edges (methods run: r²SCAN) used 10 vCPU-minutes.", "A calculation may also rest on runs that weren't added for it."]}}